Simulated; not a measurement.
{"material": "amorphous Ge₄₄Te₂₉Se₂₇", "family": "selector and phase-change alloys", "design": {"base": "Ge", "second": "Se", "second_percent": 27, "third": "Te", "third_percent": 29, "fourth": null, "fourth_percent": 0}, "nominal_atomic_percent": {"Ge": 44.0, "Se": 27.0, "Te": 29.0}, "method": "One cell of this glass, which learned potentials quenched from the melt and DFT then relaxed. One cell's values scatter about the glass's. The melts were cooled under a load, which was chosen to bring six trial glasses near their measured densities. So fast a quench leaves more disorder than a real glass has, and the composition may really crystallise or unmix. VASP then calculated the cells in r²SCAN+rVV10 at one k-point, without spin. A cell counts as relaxed if no force is over 0.15 eV/Å. A learned potential proposes how the ions follow a strain or a field, and directions in which it slides are pinned. That can leave one cell's modulus a fifth too high. The moduli are Voigt's averages, an upper bound. Neighbours are counted within 0.4 Å of the sum of their covalent radii but not across four-membered rings, and their means are over the atoms. The mean bond length averages each kind of bond's median. The formation energy is from the elements' crystals and molecules, whose runs had their own cutoff and k-meshes, with no correction. The electrons' responses are plain r²SCAN's. The spectrum is of independent electrons on a finer mesh, with the empty bands raised by HSE06's shift. Tauc's line is fitted where α is 100,000 to 400,000 per cm. The index is at 1550 nm, from that spectrum alone. The index leaves out the defects' absorption, below the Tauc gap or under 0.25 eV in r²SCAN. A nearly gapless cell's index can be a fifth from the others'.", "check_against_measurements": {"summary": "Against measurements on chalcogenide films and glasses, this method's mean error, and its root-mean-square error in a change, were: density 3% low and 4% (32 cases, and 1 with no value); Young's modulus 14% low and 20% (32 cases); index 7% high and 11% (18 cases); dielectric constant κ 4% high and 24% (8 cases, and 2 with no value); Tauc gap 22% low and 29% (27 cases). Over amorphous materials of all sorts, they were 1% high and 2% for 50 bond lengths, and 1% high and 13% for 53 coordination numbers. Between like materials the Tauc gap did no better than predicting no change. There were too few cases to judge dielectric constant κ. No formation energy or thermal conductivity was compared.", "properties": {"density": {"bar": "met", "least_change_taken_as_resolved": "10%"}, "Young's modulus": {"bar": "missed, with an error in a change of 20%, against a bar of 13% and 44% for predicting no change", "least_change_taken_as_resolved": "22%"}, "refractive index": {"bar": "missed, with an error in a change of 11%, against a bar of 3.5% and 22% for predicting no change", "least_change_taken_as_resolved": "13%"}, "mean bond length": {"bar": "missed, with an error in a change of 2.7% among films, against a bar of 2% and 22% for predicting no change", "least_change_taken_as_resolved": "4%"}, "mean coordination number": {"bar": "missed, with an error in a change of 13% (15% among films), against a bar of 10% and 69% for predicting no change", "least_change_taken_as_resolved": "17%"}}, "failed": {"Tauc gap, between like materials": "an error in a change of 29%, against a bar of 9% and 24% for predicting no change"}}, "doubts": ["Its gap in r²SCAN is under 0.25 eV on the spectrum's finer mesh, and defect levels often inflate such a cell's ε∞, which here is 14.7."], "atoms_in_the_cell": {"Ge": 44, "Se": 27, "Te": 29}, "density_g_per_cm3": 5.08, "youngs_modulus_gpa": 25.543, "mean_coordination": 2.94, "mean_bond_length_angstrom": 2.596, "formation_energy_ev_per_atom": -0.043, "static_dielectric_constant": 25.423, "refractive_index": 4.109, "tauc_gap_ev": 0.498, "bulk_modulus_gpa": 19.453, "shear_modulus_gpa": 9.969, "electronic_dielectric_constant": 14.683, "hse06_gap_between_levels_at_gamma_ev": 0.686, "failures": [], "structure_from_the_learned_potential": {"cubic_cell_side_angstrom": 14.219, "positions_angstrom": {"Ge": [[6.483, 12.878, 3.267], [5.378, 0.882, 13.056], [7.906, 5.977, 13.407], [14.084, 7.502, 9.427], [11.858, 6.71, 10.508], [2.205, 2.432, 0.836], [4.269, 2.699, 9.176], [4.103, 11.564, 3.238], [6.835, 9.291, 0.439], [10.142, 10.025, 10.555], [5.01, 11.089, 6.747], [1.82, 12.344, 7.116], [10.839, 10.394, 0.195], [3.376, 7.858, 5.457], [12.093, 13.42, 8.618], [6.58, 8.577, 9.255], [11.011, 3.782, 12.599], [0.055, 2.9, 5.668], [0.633, 11.46, 5.038], [13.423, 4.609, 7.401], [3.125, 4.357, 6.258], [7.282, 12.116, 10.64], [2.305, 3.306, 3.113], [9.786, 3.451, 0.585], [6.599, 4.706, 7.501], [8.637, 6.66, 2.548], [7.999, 2.747, 10.664], [0.162, 8.336, 14.107], [4.919, 0.788, 10.516], [4.701, 11.607, 13.183], [13.118, 2.845, 2.353], [9.992, 5.746, 8.574], [10.645, 4.011, 4.617], [13.13, 9.599, 8.346], [1.13, 5.061, 12.882], [8.062, 1.445, 3.332], [2.14, 10.095, 10.615], [8.814, 10.389, 4.427], [11.193, 11.487, 5.059], [12.898, 11.927, 12.105], [4.766, 5.798, 0.597], [13.966, 11.704, 1.548], [11.856, 1.57, 9.87], [1.181, 0.977, 9.545]], "Se": [[11.969, 12.626, 0.175], [7.455, 4.106, 0.602], [4.369, 10.237, 0.843], [1.969, 3.221, 9.51], [0.725, 6.442, 7.449], [1.826, 1.307, 4.28], [6.792, 12.686, 13.172], [0.321, 4.581, 3.575], [13.817, 0.753, 11.268], [4.698, 2.514, 6.861], [4.364, 6.308, 7.186], [10.539, 12.822, 6.929], [0.077, 3.04, 14.187], [13.774, 11.668, 9.239], [8.087, 13.871, 4.863], [9.171, 5.147, 11.552], [10.765, 9.224, 8.4], [11.917, 9.506, 12.07], [8.15, 8.96, 11.187], [9.292, 7.554, 0.262], [1.807, 10.324, 3.338], [4.584, 10.272, 11.226], [5.823, 6.922, 12.827], [10.35, 1.527, 11.819], [1.813, 7.64, 10.778], [11.915, 2.094, 5.066], [9.874, 8.281, 3.927]], "Te": [[0.024, 0.455, 7.254], [6.06, 7.565, 2.371], [8.322, 11.337, 1.923], [2.054, 6.653, 0.765], [5.785, 1.008, 2.199], [8.01, 7.11, 7.426], [4.344, 4.633, 3.821], [11.417, 5.955, 6.217], [12.765, 9.171, 1.847], [5.694, 4.626, 10.121], [9.967, 1.085, 1.588], [7.031, 0.253, 9.194], [13.077, 9.55, 5.683], [2.297, 14.132, 1.679], [7.284, 10.878, 7.943], [10.019, 12.569, 10.837], [11.327, 4.958, 2.216], [3.003, 13.643, 13.123], [3.004, 13.332, 9.742], [5.534, 9.568, 4.694], [1.035, 10.64, 13.174], [13.047, 13.06, 3.86], [12.927, 4.245, 10.035], [4.057, 13.303, 5.836], [12.894, 6.332, 13.169], [9.171, 3.195, 8.277], [2.976, 9.694, 7.618], [3.781, 3.265, 13.236], [8.069, 3.775, 4.551]]}}, "structure_relaxed_by_dft": {"cubic_cell_side_angstrom": 14.344, "positions_angstrom": {"Ge": [[6.539, 12.958, 3.465], [5.363, 0.909, 13.209], [7.999, 6.034, 13.514], [14.145, 7.518, 9.458], [11.935, 6.722, 10.558], [2.17, 2.426, 0.864], [4.393, 2.791, 9.173], [4.023, 11.735, 3.519], [6.942, 9.515, 0.37], [10.259, 10.026, 10.704], [4.853, 11.147, 6.92], [1.658, 12.314, 7.329], [10.889, 10.515, 0.298], [3.453, 7.967, 5.495], [12.321, 13.482, 8.692], [6.673, 8.462, 9.538], [11.121, 3.722, 12.596], [14.177, 3.1, 5.512], [0.581, 11.465, 5.168], [13.6, 4.577, 7.546], [3.205, 4.411, 6.3], [7.559, 12.548, 10.379], [2.231, 3.464, 3.118], [9.864, 3.44, 0.492], [6.698, 4.86, 7.445], [8.682, 6.685, 2.549], [7.979, 3.067, 10.821], [0.189, 8.389, 0.12], [5.063, 0.924, 10.596], [4.668, 11.631, 13.03], [13.18, 2.903, 2.211], [10.144, 5.846, 8.6], [10.724, 4.025, 4.555], [13.22, 9.591, 8.38], [1.206, 5.243, 13.019], [8.114, 1.463, 3.367], [2.014, 10.124, 10.763], [8.898, 10.463, 4.423], [11.273, 11.595, 5.087], [13.034, 11.946, 12.325], [4.921, 5.9, 0.674], [14.048, 11.746, 1.663], [12.055, 1.516, 9.928], [1.287, 0.965, 9.572]], "Se": [[12.118, 12.707, 0.242], [7.53, 4.093, 0.501], [4.647, 10.603, 0.798], [2.077, 3.232, 9.528], [0.767, 6.406, 7.538], [1.617, 1.696, 4.657], [6.866, 12.556, 12.71], [0.174, 4.731, 3.597], [14.067, 0.719, 11.301], [4.847, 2.573, 6.856], [4.473, 6.419, 7.194], [10.689, 12.859, 7.052], [0.079, 3.189, 14.296], [13.956, 11.631, 9.351], [8.265, 14.023, 4.901], [9.256, 5.228, 11.611], [10.83, 9.27, 8.52], [12.014, 9.581, 12.262], [8.293, 8.934, 11.378], [9.456, 7.516, 0.279], [1.803, 10.35, 3.478], [4.443, 10.051, 11.312], [5.904, 6.977, 12.961], [10.548, 1.48, 11.915], [1.744, 7.678, 10.834], [11.987, 2.075, 5.083], [9.876, 8.305, 4.006]], "Te": [[0.046, 0.428, 7.313], [6.148, 7.773, 2.347], [8.385, 11.466, 1.931], [2.201, 6.739, 0.863], [5.798, 0.97, 2.341], [8.124, 7.27, 7.506], [4.307, 4.744, 3.812], [11.628, 5.896, 6.211], [12.813, 9.259, 1.995], [5.789, 4.811, 10.086], [10.016, 1.098, 1.588], [7.07, 0.364, 9.034], [13.102, 9.561, 5.727], [2.253, 14.205, 1.511], [7.162, 10.93, 8.305], [10.12, 12.622, 10.889], [11.374, 4.997, 2.128], [2.975, 13.775, 13.079], [3.213, 13.497, 9.84], [5.613, 9.693, 4.885], [1.015, 10.683, 13.342], [13.225, 13.138, 3.908], [13.048, 4.25, 10.251], [3.879, 13.367, 5.926], [13.124, 6.461, 13.295], [9.258, 3.312, 8.429], [2.851, 9.652, 7.712], [3.837, 3.215, 13.401], [8.15, 3.764, 4.68]]}}, "run_times": ["melt and quench on a learned NEP in LAMMPS, and an anneal on PET-MAD-S 1.6, 6 runs (100 atoms): 809 to 1,395 s each on 4 vCPUs (AMD EPYC).", "r²SCAN+rVV10 relaxation in VASP, 6 runs (100 atoms): 418 to 1,923 s each on 16 vCPUs (AMD EPYC).", "r²SCAN response to a field in VASP, 4 runs (100 atoms): 2,069 to 4,781 s each on 16 vCPUs (AMD EPYC).", "r²SCAN+rVV10 force constants in VASP, 4 runs (100 atoms): 441 to 720 s each on 16 vCPUs (AMD EPYC, Intel Xeon).", "r²SCAN+rVV10 elastic constants in VASP, 6 runs (100 atoms): 700 to 1,293 s each on 16 vCPUs (AMD EPYC).", "HSE06 levels in VASP, 4 runs (100 atoms): 196 to 257 s each on 16 vCPUs (AMD EPYC, Intel Xeon).", "r²SCAN optical spectrum in VASP, 4 runs (100 atoms): 615 to 1,130 s each on 16 vCPUs (AMD EPYC)."]}